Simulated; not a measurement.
{"material": "Pt₃Sn(111) on LaScO₃(001) (orthorhombic perovskite structure)", "family": "metal films on oxides and halides", "design": {"metal": "Pt3Sn(111)", "substrate": "LaScO3(001)"}, "interface": "Pt₃Sn(111) on LaScO₃(001) (orthorhombic perovskite structure)", "metal_structure": "L1₂", "model": "A clean film on a clean face, at 0 K. It is strained to a common cell with at least six of its atoms to a layer, and never to a smaller one or a multiple of that, even where the two lattices match, so it usually meets the face at many different sites. The work of adhesion is the work to part them, or twice the metal's surface energy if that is less. The contact angle follows from it by the Young–Dupré equation.", "method": "r²SCAN+rVV10 with PAW at 450 eV, in the DFT code. The learned potential PET-MAD searched for the face's reconstruction and the film's placing, and DFT relaxed the lowest that it found, with the ceramic's lower half held and the film's outer layers rigid. There is no dipole correction. Each material's crystal and surface energy, and an insulator's band edges, were calculated once beforehand, and aren't among this design's timed runs.", "check_against_measurements": {"summary": "The work of adhesion was compared with published wetting, mostly read at second hand (Harding 1970, Ogino 1973, Li 1992, Gladkikh 2015, and others). Nearly all is of liquid drops, whose works were divided by 0.78, the median ratio of the liquids' measured tensions to the calculated surface energies. On 46 pairs, changes were 0.73 J/m² off, against 0.84 for predicting none, but changes of substrate alone were no better than predicting none, and Fe, Co and Ni on silica came out about 1 J/m² too low. So the least change is supported only for a change of metal. A single contact angle, fitted to all pairs, does better, at 0.60. Pairs that reacted in the laboratory were left out, though some are allowed here, such as Ti on MgO. The angle was not scored, and the height and the barrier are unchecked. Three pairs that were found later, on Y₂O₃ and BaTiO₃, were missed by 0.4 to 0.6 J/m², and leave those figures nearly as they are. Only 16 of the listed crystals were compared, so the rest are unchecked, as are films of Sb, Bi and compounds.", "properties": {"work of adhesion": {"bar": "missed, with an error in a change of 0.73 J/m² where at most 0.45 was allowed, and 73% of signs right where 80% were needed", "least_change_taken_as_resolved": "0.8 J/m²"}}, "failed": {"a work of adhesion's change between two substrates": "an error in a change of 0.68 J/m², against a bar of 0.45 and 0.60 for predicting no change"}}, "warnings": ["The film is perfectly ordered, and none of its elements is let gather at a face. Its contact angle is only formal."], "caution": "Some of these results are doubtful; see the notes after them.", "work_of_adhesion_J_per_m2": 1.3, "work_to_part_J_per_m2": 1.3, "work_to_part_before_sides_relax_J_per_m2": 1.81, "work_to_part_by_PET_MAD_J_per_m2": 0.84, "given_back_as_sides_relax_J_per_m2": {"film": 0.2, "ceramic": 0.31}, "contact_angle_degrees": 104, "metal_surface_energy_J_per_m2": 1.71, "ceramic_surface_energy_mean_of_both_faces_J_per_m2": 1.52, "first_layer_above_highest_ceramic_atom_angstrom": 2.09, "first_layer_to_nearest_ceramic_atom": {"Pt–O": {"least_angstrom": 2.09, "mean_angstrom": 3.06, "film_atoms": 15, "film_atoms_near_the_least": 3, "near_means_within_angstrom": 0.35}, "Pt–La": {"least_angstrom": 3.02, "mean_angstrom": 3.54, "film_atoms": 15, "film_atoms_near_the_least": 4, "near_means_within_angstrom": 0.35}, "Pt–Sc": {"least_angstrom": 3.07, "mean_angstrom": 3.67, "film_atoms": 15, "film_atoms_near_the_least": 9, "near_means_within_angstrom": 0.35}, "Sn–O": {"least_angstrom": 2.09, "mean_angstrom": 2.39, "film_atoms": 5, "film_atoms_near_the_least": 4, "near_means_within_angstrom": 0.35}, "Sn–La": {"least_angstrom": 3.37, "mean_angstrom": 3.62, "film_atoms": 5, "film_atoms_near_the_least": 3, "near_means_within_angstrom": 0.35}, "Sn–Sc": {"least_angstrom": 3.39, "mean_angstrom": 3.47, "film_atoms": 5, "film_atoms_near_the_least": 5, "near_means_within_angstrom": 0.35}}, "in_the_top_angstrom_of_a_cell_of_the_bare_face": "3 O, 2 La and 2 Sc", "area_angstrom2": 139.9, "film_principal_strains": [0.0651, -0.0569], "angle_as_laid_between_film_shortest_in_plane_bond_and_face_shortest_repeat_degrees": 0.0, "k_mesh": [5, 1, 1], "electron_barrier_with_HSE06_edges_eV": 2.99, "ceramic_HSE06_gap_on_its_mesh_eV": 5.86, "barrier_range_over_the_middle_atoms_eV": 0.54, "barrier_definition": "The bulk's HSE06 conduction edge, lined up on the electrostatic potential at the slab's middle atoms, less the slab's r²SCAN+rVV10 Fermi level. The range is the span of those atoms' line-ups. That span is between single sites of a thin, relaxed slab, and isn't the mean's error. In 173 test designs the innermost atoms alone moved the mean by at most about 0.25 eV.", "bulk_HSE06_and_r2SCAN_edges_seconds_on_16_CPUs": 309, "crystals": ["LaScO₃ is indexed in Pnma, with a = 5.776 Å, b = 8.071 Å, c = 5.665 Å, as DFT relaxed it. It started from the Crystallography Open Database's entry 1532823, which PET-MAD relaxed first.", "Pt₃Sn is indexed in Pm-3m, with a = 4.010 Å, as DFT relaxed it. It started from the Crystallography Open Database's entry 1523555, which PET-MAD relaxed first."], "structure_relaxed_by_PET_MAD": {"cell_angstrom": [[5.776, 0.0, 0.0], [0.0, 24.214, 0.0], [0.0, 0.0, 30.413]], "elements": ["O", "O", "O", "O", "O", "O", "O", "O", "O", "La", "La", "La", "Sc", "Sc", "Sc", "Sc", "Sc", "Sc", "La", "La", "La", "O", "O", "O", "O", "O", "O", "O", "O", "O", "O", "O", "O", "O", "O", "O", "O", "O", "O", "La", "La", "La", "Sc", "Sc", "Sc", "Sc", "Sc", "Sc", "La", "La", "La", "O", "O", "O", "O", "O", "O", "O", "O", "O", "O", "O", "O", "O", "O", "O", "O", "O", "O", "La", "La", "La", "Sc", "Sc", "Sc", "Sc", "Sc", "Sc", "La", "La", "La", "O", "O", "O", "O", "O", "O", "O", "O", "O", "O", "O", "O", "O", "O", "O", "O", "O", "O", "La", "La", "La", "Sc", "Sc", "Sc", "Sc", "Sc", "Sc", "La", "La", "La", "O", "O", "O", "O", "O", "O", "O", "O", "O", "Pt", "Pt", "Pt", "Pt", "Pt", "Pt", "Pt", "Pt", "Pt", "Pt", "Pt", "Pt", "Pt", "Pt", "Pt", "Sn", "Sn", "Sn", "Sn", "Sn", "Pt", "Pt", "Pt", "Pt", "Pt", "Pt", "Pt", "Pt", "Pt", "Pt", "Pt", "Pt", "Pt", "Pt", "Pt", "Sn", "Sn", "Sn", "Sn", "Sn", "Pt", "Pt", "Pt", "Pt", "Pt", "Pt", "Pt", "Pt", "Pt", "Pt", "Pt", "Pt", "Pt", "Pt", "Pt", "Sn", "Sn", "Sn", "Sn", "Sn", "Pt", "Pt", "Pt", "Pt", "Pt", "Pt", "Pt", "Pt", "Pt", "Pt", "Pt", "Pt", "Pt", "Pt", "Pt", "Sn", "Sn", "Sn", "Sn", "Sn"], "positions_angstrom": [[3.713, 4.114, 5.5], [3.713, 12.186, 5.5], [3.713, 20.257, 5.5], [3.713, 8.003, 5.502], [3.713, 16.075, 5.502], [3.713, 24.146, 5.502], [0.271, 2.022, 5.806], [0.271, 10.094, 5.806], [0.271, 18.165, 5.806], [2.697, 6.058, 6.321], [2.697, 14.129, 6.321], [2.697, 22.2, 6.321], [5.529, 0.083, 6.372], [5.529, 8.155, 6.372], [5.529, 16.226, 6.372], [5.529, 3.96, 6.371], [5.529, 12.032, 6.371], [5.529, 20.103, 6.371], [2.684, 2.023, 6.149], [2.684, 10.094, 6.149], [2.684, 18.166, 6.149], [0.149, 6.058, 6.53], [0.149, 14.13, 6.53], [0.149, 22.201, 6.53], [1.631, 3.757, 7.514], [1.631, 11.828, 7.514], [1.631, 19.899, 7.514], [1.63, 0.295, 7.516], [1.63, 8.366, 7.516], [1.63, 16.438, 7.516], [4.666, 3.684, 8.126], [4.666, 11.755, 8.126], [4.666, 19.826, 8.126], [4.666, 0.357, 8.128], [4.666, 8.428, 8.128], [4.666, 16.499, 8.128], [3.124, 6.056, 8.607], [3.124, 14.128, 8.607], [3.124, 22.199, 8.607], [0.253, 2.021, 9.157], [0.253, 10.093, 9.157], [0.253, 18.164, 9.157], [2.876, 24.213, 9.166], [2.876, 8.07, 9.166], [2.876, 16.142, 9.166], [2.877, 4.042, 9.165], [2.877, 12.114, 9.165], [2.877, 20.185, 9.165], [5.584, 6.056, 9.18], [5.584, 14.127, 9.18], [5.584, 22.198, 9.18], [2.703, 2.02, 9.693], [2.703, 10.092, 9.693], [2.703, 18.163, 9.693], [1.18, 4.453, 10.339], [1.18, 12.525, 10.339], [1.18, 20.596, 10.339], [1.18, 7.654, 10.339], [1.18, 15.725, 10.339], [1.18, 23.796, 10.339], [4.096, 4.48, 10.846], [4.08, 12.544, 10.861], [4.061, 20.566, 10.871], [4.084, 7.651, 10.87], [4.069, 15.751, 10.868], [4.088, 23.75, 10.824], [5.569, 2.01, 11.512], [5.584, 10.107, 11.514], [5.577, 18.16, 11.458], [2.653, 6.049, 11.976], [2.642, 14.132, 11.955], [2.636, 22.203, 11.941], [5.763, 24.184, 12.02], [5.757, 8.066, 12.059], [5.776, 16.169, 12.03], [5.774, 4.05, 12.04], [5.775, 12.131, 12.042], [5.768, 20.157, 12.029], [3.121, 2.017, 12.083], [3.15, 10.116, 12.106], [3.146, 18.164, 12.032], [0.188, 6.066, 12.624], [0.18, 14.166, 12.542], [0.197, 22.151, 12.532], [1.859, 3.784, 13.005], [1.838, 11.886, 13.036], [1.766, 19.77, 13.115], [1.822, 0.26, 12.994], [1.835, 8.338, 13.025], [1.805, 16.512, 13.097], [4.636, 3.706, 13.751], [4.626, 11.795, 13.79], [4.568, 19.779, 13.759], [4.591, 0.215, 13.709], [4.606, 8.5, 13.804], [4.6, 16.558, 13.77], [3.116, 6.064, 14.468], [3.099, 14.199, 14.374], [3.036, 22.132, 14.367], [5.569, 1.92, 15.066], [5.908, 10.171, 15.119], [5.648, 18.175, 15.208], [2.737, -0.019, 14.774], [2.74, 8.124, 14.773], [2.766, 16.176, 14.829], [2.782, 3.97, 14.794], [2.8, 12.139, 14.813], [2.72, 20.159, 14.821], [5.526, 6.004, 14.949], [5.468, 14.245, 14.837], [5.41, 22.094, 14.82], [2.974, 1.956, 15.031], [2.604, 10.151, 15.101], [2.983, 18.181, 15.545], [0.944, 4.018, 15.692], [0.985, 12.529, 15.691], [0.938, 20.337, 15.744], [0.92, 7.972, 15.752], [0.989, 16.015, 15.741], [0.9, 23.89, 15.584], [4.145, 20.577, 17.908], [7.058, 15.751, 17.828], [5.216, 35.06, 18.08], [8.461, 30.383, 17.945], [8.271, 25.581, 17.94], [9.712, 23.28, 17.688], [5.872, 18.267, 18.169], [3.827, 37.445, 17.838], [6.764, 32.538, 17.881], [3.881, 28.013, 17.636], [6.999, 20.79, 17.782], [4.326, 15.919, 17.83], [8.197, 34.997, 18.024], [5.489, 30.148, 18.103], [5.231, 25.742, 18.027], [6.675, 23.436, 17.637], [8.669, 18.191, 17.74], [6.727, 37.288, 17.749], [3.979, 32.68, 18.02], [6.937, 27.959, 17.776], [6.643, 22.219, 20.181], [4.391, 17.346, 20.363], [7.776, 36.792, 20.294], [5.462, 31.911, 20.321], [3.249, 27.012, 20.304], [4.952, 24.513, 20.365], [8.233, 19.759, 20.186], [5.998, 14.9, 20.264], [3.782, 34.259, 20.378], [7.218, 29.395, 20.277], [3.712, 22.161, 20.256], [7.332, 17.216, 20.29], [4.9, 36.701, 20.343], [8.315, 31.872, 20.307], [6.112, 26.95, 20.327], [7.879, 24.592, 20.361], [5.404, 19.86, 20.275], [3.145, 14.95, 20.048], [6.725, 34.277, 20.214], [4.264, 29.439, 20.305], [3.487, 23.777, 22.598], [6.952, 18.934, 22.598], [4.642, 38.305, 22.598], [8.108, 33.462, 22.598], [5.797, 28.62, 22.598], [5.22, 21.355, 22.598], [8.685, 16.512, 22.598], [6.375, 35.884, 22.598], [4.064, 31.041, 22.598], [7.53, 26.198, 22.598], [6.375, 23.777, 22.598], [4.065, 18.934, 22.598], [7.53, 38.305, 22.598], [5.22, 33.462, 22.598], [8.685, 28.62, 22.598], [8.108, 21.355, 22.598], [5.797, 16.512, 22.598], [3.487, 35.884, 22.598], [6.952, 31.041, 22.598], [4.642, 26.198, 22.598], [3.872, 20.548, 24.912], [7.337, 15.705, 24.912], [5.027, 35.076, 24.912], [8.493, 30.234, 24.912], [6.182, 25.391, 24.912], [7.915, 22.969, 24.912], [5.605, 18.127, 24.912], [3.294, 37.498, 24.912], [6.76, 32.655, 24.912], [4.45, 27.812, 24.912], [6.76, 20.548, 24.912], [4.45, 15.705, 24.912], [7.915, 35.076, 24.912], [5.605, 30.234, 24.912], [3.294, 25.391, 24.912], [5.027, 22.969, 24.912], [8.493, 18.127, 24.912], [6.182, 37.498, 24.912], [3.872, 32.655, 24.912], [7.338, 27.812, 24.912]]}, "structure_relaxed_by_DFT": {"cell_angstrom": [[5.776, 0.0, 0.0], [0.0, 24.214, 0.0], [0.0, 0.0, 30.413]], "elements": ["O", "O", "O", "O", "O", "O", "O", "O", "O", "La", "La", "La", "Sc", "Sc", "Sc", "Sc", "Sc", "Sc", "La", "La", "La", "O", "O", "O", "O", "O", "O", "O", "O", "O", "O", "O", "O", "O", "O", "O", "O", "O", "O", "La", "La", "La", "Sc", "Sc", "Sc", "Sc", "Sc", "Sc", "La", "La", "La", "O", "O", "O", "O", "O", "O", "O", "O", "O", "O", "O", "O", "O", "O", "O", "O", "O", "O", "La", "La", "La", "Sc", "Sc", "Sc", "Sc", "Sc", "Sc", "La", "La", "La", "O", "O", "O", "O", "O", "O", "O", "O", "O", "O", "O", "O", "O", "O", "O", "O", "O", "O", "La", "La", "La", "Sc", "Sc", "Sc", "Sc", "Sc", "Sc", "La", "La", "La", "O", "O", "O", "O", "O", "O", "O", "O", "O", "Pt", "Pt", "Pt", "Pt", "Pt", "Pt", "Pt", "Pt", "Pt", "Pt", "Pt", "Pt", "Pt", "Pt", "Pt", "Sn", "Sn", "Sn", "Sn", "Sn", "Pt", "Pt", "Pt", "Pt", "Pt", "Pt", "Pt", "Pt", "Pt", "Pt", "Pt", "Pt", "Pt", "Pt", "Pt", "Sn", "Sn", "Sn", "Sn", "Sn", "Pt", "Pt", "Pt", "Pt", "Pt", "Pt", "Pt", "Pt", "Pt", "Pt", "Pt", "Pt", "Pt", "Pt", "Pt", "Sn", "Sn", "Sn", "Sn", "Sn", "Pt", "Pt", "Pt", "Pt", "Pt", "Pt", "Pt", "Pt", "Pt", "Pt", "Pt", "Pt", "Pt", "Pt", "Pt", "Sn", "Sn", "Sn", "Sn", "Sn"], "positions_angstrom": [[3.713, 4.114, 5.5], [3.713, 12.186, 5.5], [3.713, 20.257, 5.5], [3.713, 8.003, 5.502], [3.713, 16.075, 5.502], [3.713, 24.146, 5.502], [0.271, 2.022, 5.806], [0.271, 10.094, 5.806], [0.271, 18.165, 5.806], [2.697, 6.058, 6.321], [2.697, 14.129, 6.321], [2.697, 22.2, 6.321], [5.529, 0.083, 6.372], [5.529, 8.155, 6.372], [5.529, 16.226, 6.372], [5.529, 3.96, 6.371], [5.529, 12.032, 6.371], [5.529, 20.103, 6.371], [2.684, 2.023, 6.149], [2.684, 10.094, 6.149], [2.684, 18.166, 6.149], [0.149, 6.058, 6.53], [0.149, 14.13, 6.53], [0.149, 22.201, 6.53], [1.631, 3.757, 7.514], [1.631, 11.828, 7.514], [1.631, 19.899, 7.514], [1.63, 0.295, 7.516], [1.63, 8.366, 7.516], [1.63, 16.438, 7.516], [4.666, 3.684, 8.126], [4.666, 11.755, 8.126], [4.666, 19.826, 8.126], [4.666, 0.357, 8.128], [4.666, 8.428, 8.128], [4.666, 16.499, 8.128], [3.124, 6.056, 8.607], [3.124, 14.128, 8.607], [3.124, 22.199, 8.607], [0.253, 2.021, 9.157], [0.253, 10.093, 9.157], [0.253, 18.164, 9.157], [2.876, 24.213, 9.166], [2.876, 8.07, 9.166], [2.876, 16.142, 9.166], [2.877, 4.042, 9.165], [2.877, 12.114, 9.165], [2.877, 20.185, 9.165], [5.584, 6.056, 9.18], [5.584, 14.127, 9.18], [5.584, 22.198, 9.18], [2.703, 2.02, 9.693], [2.703, 10.092, 9.693], [2.703, 18.163, 9.693], [1.18, 4.453, 10.339], [1.18, 12.525, 10.339], [1.18, 20.596, 10.339], [1.18, 7.654, 10.339], [1.18, 15.725, 10.339], [1.18, 23.796, 10.339], [4.097, 4.488, 10.843], [4.064, 12.522, 10.869], [4.054, 20.556, 10.874], [4.072, 7.689, 10.88], [4.056, 15.756, 10.876], [4.086, 23.771, 10.827], [5.601, 2.018, 11.564], [5.608, 10.109, 11.523], [5.6, 18.157, 11.482], [2.67, 6.057, 11.983], [2.65, 14.132, 11.954], [2.646, 22.21, 11.937], [5.768, 24.184, 12.006], [5.766, 8.084, 12.041], [5.778, 16.168, 12.015], [5.783, 4.064, 12.021], [5.776, 12.127, 12.033], [5.766, 20.158, 12.011], [3.105, 2.019, 12.103], [3.149, 10.118, 12.076], [3.132, 18.153, 12.054], [0.181, 6.089, 12.589], [0.162, 14.154, 12.513], [0.172, 22.15, 12.512], [1.866, 3.822, 13.0], [1.787, 11.804, 13.11], [1.712, 19.734, 13.172], [1.812, 0.254, 13.006], [1.786, 8.428, 13.099], [1.754, 16.534, 13.151], [4.66, 3.786, 13.75], [4.615, 11.799, 13.767], [4.567, 19.778, 13.754], [4.611, 0.19, 13.709], [4.601, 8.493, 13.792], [4.587, 16.565, 13.746], [3.089, 6.096, 14.471], [3.09, 14.176, 14.338], [3.039, 22.143, 14.34], [5.625, 1.94, 14.963], [5.953, 10.177, 15.003], [5.898, 18.172, 15.008], [2.76, -0.02, 14.77], [2.765, 8.141, 14.8], [2.806, 16.155, 14.854], [2.812, 3.997, 14.783], [2.819, 12.15, 14.831], [2.761, 20.172, 14.819], [5.564, 6.037, 14.887], [5.494, 14.235, 14.801], [5.435, 22.108, 14.791], [2.981, 1.978, 14.9], [2.692, 10.166, 15.278], [2.77, 18.174, 15.473], [0.96, 4.022, 15.641], [0.998, 12.528, 15.706], [0.964, 20.393, 15.747], [0.928, 7.999, 15.753], [0.987, 15.969, 15.71], [0.924, 23.896, 15.597], [4.109, 20.568, 17.865], [6.989, 15.754, 17.793], [5.234, 34.959, 18.024], [8.394, 30.252, 17.927], [8.291, 25.608, 17.879], [9.712, 23.282, 17.713], [5.787, 18.234, 18.074], [3.895, 37.41, 17.828], [6.818, 32.492, 17.866], [3.915, 27.959, 17.642], [7.023, 20.753, 17.789], [4.256, 15.875, 17.723], [8.177, 34.994, 17.922], [5.437, 30.146, 18.071], [5.232, 25.693, 17.921], [6.744, 23.394, 17.626], [8.654, 18.177, 17.643], [6.658, 37.294, 17.749], [3.958, 32.597, 18.002], [6.903, 27.95, 17.708], [6.702, 22.234, 20.181], [4.404, 17.323, 20.327], [7.843, 36.812, 20.197], [5.478, 31.938, 20.261], [3.358, 26.988, 20.275], [4.938, 24.444, 20.288], [8.216, 19.724, 20.122], [5.964, 14.869, 20.21], [3.689, 34.265, 20.304], [7.112, 29.369, 20.258], [3.791, 22.061, 20.261], [7.318, 17.209, 20.198], [4.961, 36.629, 20.32], [8.29, 31.834, 20.242], [6.222, 26.834, 20.23], [7.915, 24.586, 20.309], [5.431, 19.834, 20.211], [3.115, 14.986, 19.991], [6.704, 34.313, 20.197], [4.192, 29.472, 20.291], [3.497, 23.766, 22.545], [6.962, 18.923, 22.545], [4.652, 38.294, 22.545], [8.117, 33.451, 22.545], [5.807, 28.608, 22.545], [5.229, 21.344, 22.545], [8.695, 16.501, 22.545], [6.384, 35.873, 22.545], [4.074, 31.03, 22.545], [7.54, 26.187, 22.545], [6.384, 23.766, 22.545], [4.074, 18.923, 22.545], [7.54, 38.294, 22.545], [5.229, 33.451, 22.545], [8.695, 28.608, 22.545], [8.117, 21.344, 22.545], [5.807, 16.501, 22.545], [3.497, 35.873, 22.545], [6.962, 31.03, 22.545], [4.652, 26.187, 22.545], [3.882, 20.537, 24.86], [7.347, 15.694, 24.86], [5.037, 35.066, 24.86], [8.502, 30.223, 24.86], [6.192, 25.38, 24.86], [7.925, 22.958, 24.86], [5.614, 18.116, 24.86], [3.304, 37.487, 24.86], [6.77, 32.644, 24.86], [4.459, 27.801, 24.86], [6.77, 20.537, 24.86], [4.459, 15.694, 24.86], [7.925, 35.066, 24.86], [5.614, 30.223, 24.86], [3.304, 25.38, 24.86], [5.037, 22.958, 24.86], [8.502, 18.116, 24.86], [6.192, 37.487, 24.86], [3.882, 32.644, 24.86], [7.347, 27.801, 24.86]]}, "notes_on_the_results": {"warnings": ["The first layer's atoms have moved sideways against one another by 0.8 Å in rms, so that layer has turned or rearranged under the rest of the film, and the results are for that structure. In PET-MAD this placing takes 0.84 J/m² to part, against a median of 0.81 for all 16."]}, "run_times": ["search of a film's placings with PET-MAD (200 atoms): 286 s on 16 vCPUs (Intel Xeon).", "r²SCAN+rVV10 relaxation of a slab, 5 runs (80 to 200 atoms): 91 to 1,687 s each on 16 vCPUs (AMD EPYC, Intel Xeon).", "r²SCAN+rVV10 levels of a slab (200 atoms): 270 s on 16 vCPUs (AMD EPYC)."]}